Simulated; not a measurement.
{"formula": "Zn5In2S8", "space_group": "I-4m2", "property": "Raman spectrum", "method": {"name": "harmonic modes at Γ, from force constants, Born charges and Raman tensors by perturbation theory in r²SCAN, with Placzek's formula for a powder's areas at 532 nm and 300 K, off resonance", "program": "The DFT code, with our own scripts for the modes, their symmetries and their areas", "known_error": "In our tests on 40 insulators, half of 110 measured Raman lines were met within 1.4%, and nine in ten within 7%; the line of largest area was the one that is measured strongest in 8 of 10 crystals (whose spectra we took from memory), and no efficiency was set against a measured one."}, "notes": ["Strongest means of largest area. Widths aren't calculated, and a narrow line may stand taller.", "Only a few kinds of bond are examined in naming a mode's motion, so it may also stretch others.", "Stability away from Γ wasn't calculated.", "The remaining notes are on the crystal's structure and ground state.", "The gap in r²SCAN is typically 20 to 30% too narrow, by our tests."], "caution": "Some of these results are doubtful; see the notes after them.", "structure": {"cell": {"a": 7.689, "c": 10.97}, "sites": [["Zn", "2a", 0, 0, 0], ["Zn", "8h", 0.2386, 0.7386, 0.25], ["In", "4f", 0, 0.5, 0.0112], ["S", "8i", 0.2282, 0, 0.6255], ["S", "8i", 0.2428, 0, 0.1299]], "relaxed_in": "r²SCAN", "starting_structure": "a calculated one, made by putting other elements into a structure from the Materials Project or the Crystallography Open Database and relaxing it with the learned potential PET-OMat"}, "values": {"lines_allowed_by_symmetry": 27, "strongest_line_cm-1": 336, "strongest_line_percent_of_area": 36, "strongest_line_efficiency_1e-9_per_cm_per_sr": 770, "total_efficiency_1e-9_per_cm_per_sr": 2100, "lines": [{"frequency_cm-1": 52, "symmetry": "E", "area_percent_of_strongest": 2, "kinetic_energy_and_motion": "In 53%, Zn 24%, S 23%"}, {"frequency_cm-1": 61, "symmetry": "A1", "area_percent_of_strongest": "<1", "kinetic_energy_and_motion": "In 62%, Zn 21%, S 17%"}, {"frequency_cm-1": 76, "symmetry": "B1", "area_percent_of_strongest": "<1", "kinetic_energy_and_motion": "Zn 80%, S 20%"}, {"frequency_cm-1": 76, "symmetry": "B2", "area_percent_of_strongest": 2, "kinetic_energy_and_motion": "Zn 65%, S 31%"}, {"frequency_cm-1": 78, "symmetry": "E", "area_percent_of_strongest": 15, "kinetic_energy_and_motion": "Zn 49%, S 26%, In 25%"}, {"frequency_cm-1": 82, "symmetry": "E", "area_percent_of_strongest": 1, "kinetic_energy_and_motion": "Zn 58%, In 25%, S 18%"}, {"frequency_cm-1": 98, "symmetry": "B2", "area_percent_of_strongest": 26, "kinetic_energy_and_motion": "In 40%, S 34%, Zn 26%"}, {"frequency_cm-1": 106, "symmetry": "E", "area_percent_of_strongest": 7, "kinetic_energy_and_motion": "Zn 66%, S 27%"}, {"frequency_cm-1": 175, "symmetry": "A1", "area_percent_of_strongest": 5, "kinetic_energy_and_motion": "Zn 69%, In 21%"}, {"frequency_cm-1": 185, "symmetry": "B2", "area_percent_of_strongest": 1, "kinetic_energy_and_motion": "Zn 86%"}, {"frequency_cm-1": 186, "symmetry": "E", "area_percent_of_strongest": "<1", "kinetic_energy_and_motion": "Zn 75%, In 21%"}, {"frequency_cm-1": 249, "symmetry": "E", "area_percent_of_strongest": 4, "kinetic_energy_and_motion": "S 73%, Zn 27%; stretches Zn–S"}, {"frequency_cm-1": 257, "symmetry": "B1", "area_percent_of_strongest": "<1", "kinetic_energy_and_motion": "S 80%, Zn 20%; stretches Zn–S"}, {"frequency_cm-1": 264, "symmetry": "B2", "area_percent_of_strongest": 1, "kinetic_energy_and_motion": "S 66%, Zn 31%; stretches Zn–S"}, {"frequency_cm-1": 264, "symmetry": "A1", "area_percent_of_strongest": 63, "kinetic_energy_and_motion": "S 90%"}, {"frequency_cm-1": 271, "symmetry": "E", "area_percent_of_strongest": 5, "kinetic_energy_and_motion": "S 73%, Zn 23%; stretches Zn–S"}, {"frequency_cm-1": 280, "symmetry": "B2", "area_percent_of_strongest": 3, "kinetic_energy_and_motion": "S 52%, Zn 45%; stretches Zn–S"}, {"frequency_cm-1": 281, "symmetry": "E", "area_percent_of_strongest": 3, "kinetic_energy_and_motion": "S 81%; stretches Zn–S"}, {"frequency_cm-1": 286, "symmetry": "E", "area_percent_of_strongest": 3, "kinetic_energy_and_motion": "S 77%; stretches In–S and Zn–S"}, {"frequency_cm-1": 291, "symmetry": "A1", "area_percent_of_strongest": 4, "kinetic_energy_and_motion": "S 87%; stretches In–S and Zn–S"}, {"frequency_cm-1": 307, "symmetry": "B2", "area_percent_of_strongest": 5, "kinetic_energy_and_motion": "S 85%; stretches In–S"}, {"frequency_cm-1": 315, "symmetry": "A1", "area_percent_of_strongest": 4, "kinetic_energy_and_motion": "S 95%"}, {"frequency_cm-1": 315, "symmetry": "B1", "area_percent_of_strongest": 3, "kinetic_energy_and_motion": "S 99%; stretches Zn–S"}, {"frequency_cm-1": 324, "symmetry": "E", "area_percent_of_strongest": 4, "kinetic_energy_and_motion": "S 83%; stretches Zn–S"}, {"frequency_cm-1": 336, "symmetry": "A1", "area_percent_of_strongest": 100, "kinetic_energy_and_motion": "S 100%; stretches In–S"}, {"frequency_cm-1": 338, "symmetry": "E", "area_percent_of_strongest": 7, "kinetic_energy_and_motion": "S 84%, In 16%; stretches In–S"}, {"frequency_cm-1": 345, "symmetry": "B2", "area_percent_of_strongest": 5, "kinetic_energy_and_motion": "S 96%; stretches In–S"}], "optical_modes_by_where_symmetry_allows_them": {"Raman": "6A1 + 3B1", "Raman and infrared": "7B2 + 11E", "neither Raman nor infrared": "4A2"}, "mean_electronic_permittivity": 5.56}, "ground_state": {"method": "r²SCAN", "program": "dft", "energy_above_hull_meV_per_atom": 27, "magnetic_order": "none"}, "notes_on_the_results": {"notes": ["In the vibration at 336 cm⁻¹, with the largest move of an atom taken as 0.1 Å, the first-order changes of length include +0.01 to +0.03 Å for Zn–S (2.30 to 2.40 Å long, and changing most at 2.30) and −0.10 to −0.07 Å for In–S (2.44 to 2.51 Å long, and changing most at 2.44).", "For the three strongest lines, the sites with at least 15% of the kinetic energy are: S1 (64%) and S2 (36%) in the A1 line at 336 cm⁻¹; S1 (86%) in the A1 line at 264 cm⁻¹; In (40%), S1 (31%) and Zn2 (17%) in the B2 line at 98 cm⁻¹. An element's sites are numbered in the structure's order.", "With a least direct gap of only 2.01 eV in r²SCAN, the Raman strengths are rough, and in our test a gap of 1.2 eV gave ZnO the wrong strongest line. They grow fast as a gap narrows, so any error in the gap shows in them, and a laser of 2.33 eV that is near the real gap, or above it, gives other strengths, by resonance.", "Polar modes are given at their transverse frequencies, with only the Raman area that is scattered within about 15 cm⁻¹ of those. Their longitudinal and oblique waves scatter at other frequencies, up to 354 cm⁻¹, and are left out of the lines, the total and the shares."]}, "run_times": {"this_property": ["r²SCAN DFPT Γ-point phonons, permittivity and Born charges with their ground state (15 atoms, 75 k-points, further k-points of its own for the field's response): 3.7 min on 4 vCPUs (Intel Xeon 6975P-C).", "r²SCAN DFPT Raman tensors and χ⁽²⁾ with their ground state (15 atoms, 3×3×3 k-mesh, 5×5×5 k-mesh for the density and further k-points of its own for the field's response): 3.8 min on 16 vCPUs (AMD EPYC).", "Together these used 76 vCPU-minutes."]}}